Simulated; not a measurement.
{"formula": "Pa2N3H", "space_group": "C2/m", "property": "electric field gradients and quadrupole couplings", "method": {"name": "r²SCAN", "program": "dft", "known_error": "In our tests on 74 crystals, 83 quadrupole couplings of various elements lay typically 10% from the measured ones, and within 25% four times in five, though small ones can be far off."}, "notes": ["The gradients are for atoms at rest. Vzz is the tensor's principal value of largest size. A coupling is the size of eQVzz/h, for the isotope's tabulated quadrupole moment Q (Stone, IAEA, INDC(NDS)-0833, 2021). A site's number counts its element's sites in the structure's order. The gradients are calculated with harder PAW data than usual, which can change the gradients at elements other than Pa by about a tenth.", "Spin–orbit coupling is left out, which can move the gradients at and beside Pa. In our tests it moved some heavy elements' by next to nothing, and Bi's in Bi₂Se₃ by over half.", "Our tests had no ²H, and no ¹⁴N in a molecule. Where water or a CH₃, NH₃ or NH₄ group turns, a measured coupling is an average, and can be far smaller.", "The remaining notes are on the crystal's structure and ground state.", "Few compounds of Pa have been made, so a missing competing phase is likelier than usual.", "The gap in r²SCAN is typically 20 to 30% too narrow, by our tests."], "values": {"sites": {"Pa1": {"Vzz_1e21_V_per_m2": -19.7, "asymmetry": 0.77, "Vzz_axis": "at 90° to its shortest bond (to N)"}, "Pa2": {"Vzz_1e21_V_per_m2": 31.1, "asymmetry": 0.53, "Vzz_axis": "at 37° to its shortest bond (to N)"}, "N1": {"Vzz_1e21_V_per_m2": -0.52, "asymmetry": 0.64, "isotope": "14N", "quadrupole_coupling_size_MHz": 0.259, "highest_NQR_line_MHz": 0.236}, "N2": {"Vzz_1e21_V_per_m2": 0.88, "asymmetry": 0.35, "isotope": "14N", "quadrupole_coupling_size_MHz": 0.434, "highest_NQR_line_MHz": 0.363}, "N3": {"Vzz_1e21_V_per_m2": -1.1, "asymmetry": 0.45, "isotope": "14N", "quadrupole_coupling_size_MHz": 0.542, "highest_NQR_line_MHz": 0.468}, "H": {"Vzz_1e21_V_per_m2": -0.066, "asymmetry": 0.5, "isotope": "2H", "quadrupole_coupling_size_MHz": 0.0046, "highest_NQR_line_MHz": 0.004}}}, "structure": {"cell": {"a": 12.637, "b": 3.814, "c": 6.656, "beta": 99.42}, "sites": [["Pa", "4i", 0.1267, 0, 0.3895], ["Pa", "4i", 0.3663, 0, 0.1333], ["N", "4i", 0.0579, 0, 0.6991], ["N", "4i", 0.1845, 0, 0.0771], ["N", "4i", 0.3187, 0, 0.4519], ["H", "4i", 0.4409, 0, 0.8207]], "relaxed_in": "r²SCAN", "starting_structure": "a calculated one from the Alexandria database"}, "ground_state": {"method": "r²SCAN", "program": "dft", "energy_above_hull_meV_per_atom": 0, "magnetic_order": "none"}, "run_times": {"this_property": ["r²SCAN single point with electric field gradients (12 atoms, 270 k-points, 800 eV cutoff): 3.5 min on 4 vCPUs (Intel Xeon)."]}}